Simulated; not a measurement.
{"formula": "Na3Ce2NpS6", "space_group": "C2/m", "property": "effective masses", "method": {"name": "r²SCAN without spin–orbit coupling or phonons, as the bare bands' conductivity masses, averaged over each edge's carriers at 300 K", "program": "The DFT code and BoltzTraP2 26.3.1"}, "notes": ["A carrier's mass is the harmonic mean over directions.", "The distance to the next band is the least at one k-point, among the states within 0.1 eV of the edge.", "A density-of-states mass is that of one band with both spins which would hold as many carriers.", "The moments are held in their order, which a real crystal may have lost at 300 K. Another order, even of nearly the same energy, can halve or double a heavy mass.", "Values are capped at 50 mₑ. A heavier mass is only rough, and the interpolation's noise can make it far too light.", "In reality an actinide's 5f bands are much changed by spin–orbit coupling and by correlation, which are left out, so the figures for any edge that is made of them are only a rough guide.", "Coordinates of k are in the reciprocal axes of the conventional cell.", "The remaining notes are on the crystal's structure and ground state.", "r²SCAN leaves the 4f electron of trivalent Ce at the Fermi level, which can make an insulator a metal. A partly filled 4f shell has several states in r²SCAN, and a calculation can end in one that is up to 0.1 eV per atom above the lowest.", "A partly filled 5f shell has several states in r²SCAN, and a calculation can end in one that is up to 0.1 eV per atom above the lowest, with another gap and another ranking of the magnetic orders.", "The ground state's moments on neptunium are the spins alone, without the orbital moments that spin–orbit coupling brings. The real moments on neptunium, and their order, may be quite different, or they may vanish.", "r²SCAN puts the filled 5f levels of neptunium too high and the empty ones too low, so the real gap may be much wider than r²SCAN's.", "r²SCAN can choose the wrong magnetic order, or give one to a crystal that really has none."], "caution": "Some of these results are doubtful; see the notes after them.", "structure": {"cell": {"a": 7.186, "b": 12.447, "c": 7.03, "beta": 109.92}, "sites": [["Na", "2a", 0, 0, 0], ["Na", "4g", 0, 0.3334, 0], ["Ce", "4h", 0, 0.1667, 0.5], ["Np", "2d", 0, 0.5, 0.5], ["S", "4i", 0.2482, 0, 0.7334], ["S", "8j", 0.2429, 0.3352, 0.7344]], "relaxed_in": "r²SCAN", "starting_structure": "a calculated one from the Alexandria database"}, "values": {"electron_mass_mₑ": 1.0, "electron_masses_by_direction_mₑ": {"normal to the ab plane": 0.94, "along b": 1.1, "along a": 1.1}, "electron_density_of_states_mass_mₑ": 1.2, "effective_density_of_conduction_states_at_300_K_per_cm3": 3.2e+19, "conduction_bottom_at": "zone-boundary point k = (0, 1, 0)", "distance_to_the_next_conduction_band_of_its_spin_eV": 0.1, "distance_to_the_conduction_bottom_of_the_other_spin_eV": 0.33, "hole_mass_mₑ": "over 50", "hole_masses_by_direction_mₑ": {"along b": 43, "along a": 44, "normal to the ab plane": "over 50"}, "hole_density_of_states_mass_mₑ": 17, "effective_density_of_valence_states_at_300_K_per_cm3": 1.7e+21, "valence_top_at": "Γ", "distance_to_the_next_valence_band_of_its_spin_eV": 0.0, "distance_to_the_valence_top_of_the_other_spin_eV": 2.19}, "ground_state": {"method": "r²SCAN", "program": "dft", "energy_above_hull_meV_per_atom": 0, "magnetic_order": "ferromagnetic", "kind_of_order_is_decided_in_this_method": false}, "notes_on_the_results": {"notes": ["Holes, whose edge lies at Γ: 43.4 mₑ along b, 43.5 along a and 860 normal to the ab plane, with a harmonic mean of 64. Their density-of-states mass, that of one band with both spins which would hold as many carriers as all their valleys do, is 16.8 mₑ. At the edge's own wavevector, the next band of its spin lies 0.09 eV lower. Among the states within 0.1 eV of the edge, that vertical distance falls to zero. The other spin's edge lies about 2.19 eV lower.", "The gap of these bands, 0.70 eV, is well under HSE06's, 2.05, so their edges may be other states than the real ones, or have other shapes.", "The conduction band may be cerium's 4f, which r²SCAN misplaces.", "The remaining notes are on the crystal's structure and ground state.", "The magnetic order is undecided, since the states that were compared may fill their orbitals differently."], "on_the_method": {"known_error": "We have no test on magnets or on bands as narrow as its holes', whose masses depend strongly on the functional, and whose real carriers often hop as small polarons."}}, "run_times": {"this_property": ["r²SCAN single point with band energies, 6 runs (12 atoms, 135 k-points, spin-polarised): from 76 s (bands at 1 k-point) to 2.8 min (bands at 243 k-points) on 16 vCPUs (Intel Xeon), summing to 12 min.", "BoltzTraP2, band interpolation and Boltzmann transport (12 atoms, 11 bands, 532 irreducible k-points): 12 s on 4 vCPUs (AMD EPYC).", "Together these used 3.3 vCPU-hours."]}}